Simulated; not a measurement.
{"material": "Al0.67Sc0.33N with Ca on 2.08% of the cation sites and Ti on 2.08% of the cation sites, stress-free", "series": ["Al0.67Sc0.33N with 1 X on cation sites and 1 Ti on cation sites, in a cell of 48 formula units, stress-free: the element X changes", "Al0.67Sc0.33N with 1 Ca on cation sites and 1 X on cation sites, in a cell of 48 formula units, stress-free: the element X changes", "Al0.67Sc0.33N with n Ca on cation sites and n Ti on cation sites, in a cell of 48 formula units, stress-free: the number n changes"], "method": "Plane-wave PAW DFT in our DFT code, with static nuclei, in a neutral periodic cell of 48 formula units, Al30Sc16TiCaN48. Structures were searched with the learned potential PET-MAD, which also proposed the steps, and relaxed on r²SCAN+rVV10's forces at the k-point (¼, ¼, ¼). Values in r²SCAN, PBEsol and LDA are each relaxed again in that functional, on its own lattice, and HSE06's are single points on the r²SCAN+rVV10 structures. Energies, gaps and charges are taken on four k-points that include Γ, after a search for lower electronic states, which also tries spin in the main method, and in the others if the gap is narrow. A gap is between the last filled and the first empty level there, a defect's included. The smooth cutoff is centred at 570 eV, or 510 eV in HSE06. The cell's size and c/a are free, and it keeps its hexagonal shape. The cations are in one fixed quasi-random arrangement. Coordinations are Hoppe's effective ones, with their weighted bond lengths. The dopants' and vacancies' sites aren't searched again in the reversed state, so it can differ in energy. Uniform reversal is a climbing elastic band on which the columns of atoms along c are held in step. The atoms are otherwise free. A barrier is its top over the starting state. That top wasn't tested for a second unstable direction, so a lower way may lie beside it. The polarisation is half the charge that a reversal moves along c, by Berry phases. Those phases, and the images' and the reversed state's energies, are at (¼, ¼, ¼). The steepest slope is the field along c at which the band's own path would run downhill throughout. Nothing is relaxed in a field, so it only estimates the intrinsic coercive field. Real films switch by nuclei and moving walls, at lower fields. The free path holds no atoms, and its barrier depends on the cell's size. It was searched with PET-MAD, on which its way between the saddles rests. The other methods have only the saddle that is highest in the main one.", "known_errors": ["The checks against measurements give mean differences, for r²SCAN+rVV10 unless another method is named. Our marks were set beforehand. A value's is in brackets, and changes between compositions or stresses have to be within 50% of their size, with 80% going the right way.", "The polarisation, against the remanent one of AlScN, AlBN, AlYN, AlGdN, GaScN and ZnMgO films: 7% off on 15 values (mark 10%); the changes are 37% off; 6 of 6 go the right way. This met our marks.", "The steepest slope of a uniform reversal's energy against its polarisation, in stress-free cells, against alloy films' coercive fields: 4.0 times as large on 9 values (mark 50%). This missed our marks. In clamped AlScN it's 6 times. Films switch by nuclei and moving walls.", "That slope's relative changes, against those of coercive fields: the changes are 39% off; 12 of 14 go the right way. This met our marks.", "Barriers have no measured values. Other dopants weren't checked, nor the effects of vacancies.", "VASP's r²SCAN+rVV10 differs by 1% on 6 barriers (of 228 meV per formula unit on average).", "In undoped crystals, on 24 barriers (of 409 meV per formula unit on average), the differences from the RPA are 3% for r²SCAN+rVV10, 4% for r²SCAN, 8% for PBEsol, 4% for LDA and 2% for HSE06.", "The free path is searched twice, the second time harder, and the lower sound one is kept. ", "Our DFT code warns that the Berry phases' mesh is coarse, but 2×2×4 k-points changed 7 polarisations by 0.2% at most.", "Another quasi-random arrangement of the dopants changed 12 uniform barriers by 4% on average, and 19 meV per formula unit at most."], "starting_state": {"r²SCAN+rVV10": {"a_A": 3.283, "c_A": 4.992, "c_over_a": 1.521, "mean_u": 0.3971, "least_and_most_buckling_of_a_column_A": [0.33, 0.62], "volume_per_cation_site_A3": 23.3, "by_element": {"Al": {"coordination": 4.0, "bond_A": 1.909, "bader_charge_e": 2.49}, "Sc": {"coordination": 4.0, "bond_A": 2.076, "bader_charge_e": 1.88}, "Ca": {"coordination": 3.9, "bond_A": 2.249, "bader_charge_e": 1.42}, "Ti": {"coordination": 4.0, "bond_A": 1.947, "bader_charge_e": 2.04}, "N": {"coordination": 3.8, "bond_A": 1.951, "bader_charge_e": -2.26}}}, "gap_eV": {"r²SCAN+rVV10": 3.3, "HSE06": 4.28}}, "uniform_reversal": {"by the layered hexagonal structure": {"motion": "Each buckled layer flattens, and buckles the other way.", "barrier_meV_per_formula_unit": {"r²SCAN+rVV10": 76.1, "r²SCAN": 85.1, "PBEsol": 50.0, "LDA": 43.4, "HSE06": 75.4}, "polarisation_uC_per_cm2": {"r²SCAN+rVV10": 107.8, "r²SCAN": 108.8, "PBEsol": 105.6, "LDA": 105.3}, "steepest_slope_as_a_field_there_and_back_MV_per_cm": {"r²SCAN+rVV10": [11.5, 11.0], "r²SCAN": [12.7, 12.2], "PBEsol": [8.0, 7.7], "LDA": [7.3, 6.8]}, "reversed_state's_energy_meV_per_formula_unit": {"r²SCAN+rVV10": 9.6, "r²SCAN": 9.3, "PBEsol": 9.3, "LDA": 9.9}, "r²SCAN+rVV10": {"anions'_mean_travel_against_the_cations_A": 1.033, "effective_charge_of_an_anion_over_that_travel_e": -3.04, "images": {"charge_switched_uC_per_cm2": [0.0, 7.4, 16.9, 29.6, 47.3, 70.9, 114.6, 148.3, 170.4, 186.6, 199.0, 208.4, 215.6], "energy_meV_per_formula_unit": [0.0, 5.5, 20.1, 40.8, 61.7, 70.4, 66.5, 75.5, 66.7, 48.2, 28.8, 14.9, 9.6], "largest_force_left_eV_per_A": 0.03}}, "top": {"r²SCAN+rVV10": {"a_A": 3.414, "c_A": 4.43, "c_over_a": 1.298, "mean_u": 0.5359, "least_and_most_buckling_of_a_column_A": [-0.19, -0.1], "volume_per_cation_site_A3": 22.35, "by_element": {"Al": {"coordination": 4.1, "bond_A": 1.946, "bader_charge_e": 2.5}, "Sc": {"coordination": 4.6, "bond_A": 2.107, "bader_charge_e": 1.88}, "Ca": {"coordination": 4.8, "bond_A": 2.248, "bader_charge_e": 1.38}, "Ti": {"coordination": 4.3, "bond_A": 1.977, "bader_charge_e": 2.06}, "N": {"coordination": 4.1, "bond_A": 1.993, "bader_charge_e": -2.26}}}, "gap_eV": {"r²SCAN+rVV10": 1.99, "HSE06": 2.83}}}}, "lowest_free_path_found": {"search": "PET-MAD relaxed 10 paths, towards 1 reversed state. The one that was kept, by its r²SCAN+rVV10 top, began as the route by the layered hexagonal structure, taken as a moving front. It has 4 high summits in PET-MAD, of which r²SCAN+rVV10 refined 1.", "barrier_meV_per_formula_unit": {"r²SCAN+rVV10": 65.8, "r²SCAN": 76.2, "HSE06": 64.9}, "r²SCAN+rVV10": {"barrier_eV_per_cell": 3.16, "barrier_over_the_lowest_uniform_one": 0.86, "columns_at_the_top": {"under a fifth of the way": 0, "on their way": 24, "over four fifths of the way": 0}}, "top": {"r²SCAN+rVV10": {"a_A": 3.447, "c_A": 4.298, "c_over_a": 1.247, "mean_u": 0.5018, "least_and_most_buckling_of_a_column_A": [-0.07, 0.05], "volume_per_cation_site_A3": 22.12, "by_element": {"Al": {"coordination": 4.5, "bond_A": 1.977, "bader_charge_e": 2.51}, "Sc": {"coordination": 4.8, "bond_A": 2.114, "bader_charge_e": 1.88}, "Ca": {"coordination": 4.9, "bond_A": 2.255, "bader_charge_e": 1.38}, "Ti": {"coordination": 4.8, "bond_A": 1.999, "bader_charge_e": 2.07}, "N": {"coordination": 4.5, "bond_A": 2.019, "bader_charge_e": -2.27}}}, "gap_eV": {"r²SCAN+rVV10": 1.81, "HSE06": 2.65}}}, "changes": {"from": "AlN with Sc on 33.3% of the cation sites, stress-free", "the barrier to uniform reversal by the layered hexagonal structure, in meV per formula unit": {"r²SCAN+rVV10": -5.7, "r²SCAN": -6.1, "PBEsol": -2.7, "LDA": -2.6, "HSE06": -4.9, "methods_agree_on_the_sign": "yes"}, "the barrier on the lowest free path found, in meV per formula unit": {"r²SCAN+rVV10": 5.8, "r²SCAN": 18.1, "HSE06": 8.0, "methods_agree_on_the_sign": "yes among these, but there is no value in PBEsol and LDA"}, "the polarisation that reverses by the layered hexagonal structure, in μC/cm²": {"r²SCAN+rVV10": -2.7, "r²SCAN": -2.5, "PBEsol": -2.8, "LDA": -3.3, "methods_agree_on_the_sign": "yes"}}, "r²SCAN+rVV10_structure_at_the_top_by_the_layered_hexagonal_structure": {"cell_A": [[10.241, 0.0, 0.0], [0.0, 11.826, 0.0], [0.0, 0.0, 8.859]], "fractional_positions": {"Al": "0.9979 0.0104 0.9619; 0.1608 0.2485 0.9593; 0.9983 0.1616 0.2163; 0.9949 0.0067 0.4664; 0.1593 0.2447 0.4693; 0.9957 0.1660 0.7127; 0.1583 0.4114 0.7074; 0.1633 0.9293 0.2148; 0.9928 0.4942 0.4581; 0.9931 0.6691 0.7099; 0.1593 0.9243 0.7124; 0.3302 0.1664 0.2120; 0.5007 0.4150 0.2124; 0.5041 0.2497 0.4588; 0.3339 0.4964 0.9592; 0.5060 0.7444 0.9550; 0.5039 0.9178 0.2169; 0.5074 0.7534 0.4733; 0.5087 0.9158 0.7123; 0.8334 0.2451 0.9588; 0.6701 0.1622 0.2252; 0.6700 0.9984 0.4611; 0.8327 0.2418 0.4699; 0.6686 0.1607 0.7055; 0.6662 0.5022 0.9688; 0.8361 0.9262 0.2208; 0.6672 0.4983 0.4610; 0.8299 0.7561 0.4653; 0.6742 0.6715 0.7055; 0.8355 0.9227 0.7074", "Sc": "0.1700 0.4032 0.2216; 0.9998 0.4937 0.9695; 0.1644 0.7585 0.9648; 0.1621 0.7586 0.4672; 0.3343 0.9965 0.9679; 0.5067 0.2505 0.9794; 0.3379 0.0024 0.4666; 0.3326 0.1706 0.7203; 0.5081 0.4146 0.7223; 0.3413 0.6699 0.2167; 0.3352 0.4938 0.4724; 0.3352 0.6695 0.7182; 0.6710 0.9999 0.9710; 0.8240 0.4012 0.2177; 0.8300 0.7572 0.9635; 0.6637 0.6700 0.2251", "Ca": "0.9976 0.6695 0.2198", "Ti": "0.8323 0.4149 0.7121", "N": "0.9991 0.0041 0.2369; 0.1631 0.2298 0.2397; 0.9960 0.1666 0.4886; 0.1506 0.4079 0.4857; 0.9966 0.0056 0.7321; 0.1501 0.2522 0.7311; 0.9972 0.1722 0.9808; 0.1773 0.4083 0.9792; 0.9950 0.4831 0.2356; 0.1808 0.7729 0.2319; 0.9854 0.6575 0.4953; 0.1542 0.9324 0.4869; 0.9953 0.4956 0.7269; 0.1549 0.7608 0.7265; 0.9974 0.6649 0.9650; 0.1527 0.9319 0.9830; 0.3386 0.0040 0.2297; 0.5010 0.2483 0.2337; 0.3348 0.1813 0.4815; 0.5155 0.4090 0.4849; 0.3365 0.9898 0.7295; 0.5158 0.2421 0.7358; 0.3224 0.1731 0.9847; 0.5024 0.4272 0.9824; 0.3436 0.4914 0.2350; 0.5024 0.7642 0.2449; 0.3440 0.6717 0.4840; 0.5154 0.9138 0.4867; 0.3211 0.4897 0.7310; 0.5166 0.7546 0.7269; 0.3445 0.6604 0.9743; 0.5037 0.9006 0.9849; 0.6655 0.0016 0.2378; 0.8348 0.2302 0.2446; 0.6652 0.1633 0.4783; 0.8283 0.4100 0.4871; 0.6705 0.0010 0.7278; 0.8298 0.2434 0.7256; 0.6805 0.1699 0.9943; 0.8187 0.4055 0.9745; 0.6560 0.4929 0.2375; 0.8207 0.7723 0.2436; 0.6686 0.6630 0.4854; 0.8351 0.9233 0.4836; 0.6821 0.5105 0.7329; 0.8313 0.7589 0.7207; 0.6598 0.6602 0.9800; 0.8473 0.9282 0.9873"}}, "notes_on_the_results": {"doubts": ["In PBEsol and LDA no saddle was found near the free path's top, so it has no value there."]}, "run_times": ["one route's r²SCAN+rVV10 relaxations and elastic bands in our DFT code, with starts and steps from PET-MAD (96 atoms): 612 s on 8 vCPUs (AMD EPYC 9755).", "a search for paths with PET-MAD, and its r²SCAN+rVV10 saddles in our DFT code, 2 runs (96 atoms): 1,613 to 7,208 s each on 16 vCPUs (AMD EPYC 9755, Intel Xeon 6975P-C).", "r²SCAN+rVV10 single points in our DFT code, with a search for lower electronic states and Bader charges (96 atoms): 816 s on 8 vCPUs (AMD EPYC 9755).", "the phases, bands and saddle relaxed again in r²SCAN, in our DFT code, with steps from PET-MAD (96 atoms): 673 s on 8 vCPUs (AMD EPYC 9755).", "r²SCAN single points in our DFT code, with a search for lower electronic states (96 atoms): 363 s on 8 vCPUs (AMD EPYC 9755).", "the phases, bands and saddle relaxed again in PBEsol, in our DFT code, with steps from PET-MAD (96 atoms): 477 s on 8 vCPUs (AMD EPYC 9755).", "PBEsol single points in our DFT code, with a search for lower electronic states (96 atoms): 95 s on 8 vCPUs (AMD EPYC 9755).", "the phases, bands and saddle relaxed again in LDA, in our DFT code, with steps from PET-MAD (96 atoms): 690 s on 8 vCPUs (AMD EPYC 9755).", "LDA single points in our DFT code, with a search for lower electronic states (96 atoms): 55 s on 8 vCPUs (AMD EPYC 9755).", "HSE06 single points in our DFT code, with a search for lower electronic states (96 atoms): 54 s on one H100.", "r²SCAN+rVV10 single points in our DFT code, with a search for lower electronic states and Berry phases (96 atoms): 560 s on 8 vCPUs (AMD EPYC 9755).", "r²SCAN single points in our DFT code, with a search for lower electronic states and Berry phases (96 atoms): 594 s on 8 vCPUs (AMD EPYC 9755).", "PBEsol single points in our DFT code, with a search for lower electronic states and Berry phases (96 atoms): 126 s on 8 vCPUs (AMD EPYC 9755).", "LDA single points in our DFT code, with a search for lower electronic states and Berry phases (96 atoms): 109 s on 8 vCPUs (AMD EPYC 9755)."]}